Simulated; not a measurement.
{"formula": "CaLaAgTe3", "space_group": "P2_1/m", "property": "electronic permittivity and Born charges", "method": {"name": "HSE06 perturbation theory, with the ions held, on the structure from r²SCAN+rVV10", "program": "dft", "known_error": "In our tests of HSE06 on 19 crystals without moments, the electronic permittivity was typically 2% from the measured one, and at worst 35% too low."}, "notes": ["The indices and the reflectance, at normal incidence, hold well below the gap and above the vibrations, and the polarisability is by Clausius and Mossotti's relation. A single permittivity is a mean over directions, and the single index and the reflectance follow from the mean electronic permittivity. The principal indices are listed lowest first, and the birefringence is their spread.", "Tensors have x along a and y in the plane of a and b, and a Born tensor is that of the atom at its site's listed position, with a row for each direction of the field. An element's sites are numbered in the structure's order.", "The structure's stability wasn't tested in HSE06.", "The values leave out spin–orbit coupling.", "The remaining notes are on the crystal's structure and ground state.", "r²SCAN+rVV10 puts Cu's and Ag's filled d levels too high, so such a compound's gap is typically 0.6 to 1.1 eV too narrow, and can close.", "With spin–orbit coupling a gap in r²SCAN+rVV10 is usually too narrow, so it needn't be nearer the real one than the gap without."], "caution": "Some of these results are doubtful; see the notes after them.", "values": {"electronic_permittivity": 7.95, "refractive_index": 2.82, "principal_refractive_indices": [2.664, 2.89, 2.9], "birefringence": 0.236, "reflectance_below_the_gap": 0.227, "electronic_polarisability_Å3_per_formula_unit": 31.1, "electronic_permittivity_tensor": [[7.42, 0, -0.55], [0, 8.41, 0], [-0.55, 0, 8.03]], "born_charges_e": [{"site": "Ag", "mean": 0.77, "tensor": [[0.67, 0, -0.07], [0, 0.92, 0], [-0.1, 0, 0.72]]}, {"site": "Ca", "mean": 2.48, "tensor": [[2.75, 0, 0.15], [0, 2.3, 0], [0.13, 0, 2.4]]}, {"site": "La", "mean": 4.09, "tensor": [[3.38, 0, -0.68], [0, 5.03, 0], [-0.25, 0, 3.85]]}, {"site": "Te1", "mean": -2.45, "tensor": [[-2.22, 0, -0.08], [0, -2.56, 0], [-0.15, 0, -2.57]]}, {"site": "Te2", "mean": -2.6, "tensor": [[-3.16, 0, 0.41], [0, -2.93, 0], [0.26, 0, -1.72]]}, {"site": "Te3", "mean": -2.29, "tensor": [[-1.43, 0, 0.26], [0, -2.76, 0], [0.11, 0, -2.68]]}]}, "structure": {"cell": {"a": 8.944, "b": 4.37, "c": 9.805, "beta": 102.97}, "sites": [["Ag", "2e", 0.0803, 0.25, 0.0794], ["Ca", "2e", 0.6685, 0.25, 0.6651], ["La", "2e", 0.1865, 0.25, 0.7419], ["Te", "2e", 0.0867, 0.25, 0.3697], ["Te", "2e", 0.5815, 0.25, 0.3374], ["Te", "2e", 0.7459, 0.25, 0.9963]], "relaxed_in": "r²SCAN+rVV10", "starting_structure": "a calculated one from the Alexandria database"}, "ground_state": {"method": "r²SCAN+rVV10", "program": "dft", "energy_above_hull_meV_per_atom": 21, "magnetic_order": "none"}, "notes_on_the_results": {"notes": ["Those differ slightly, which adds to the error of any difference between the runs, and can by itself fail a check.", "The field's first k-mesh was too coarse, so HSE06's response is from a finer one.", "Where the gap without exact exchange is narrow or closed, as it is here, HSE06's electronic permittivity can be far off."]}, "run_times": {"this_property": ["HSE06 single point (12 atoms, 24 k-points): 26 s on 16 vCPUs (AMD EPYC).", "HSE06 DFPT permittivity and Born charges with their ground state (12 atoms, 24 k-points): 18 min on 32 vCPUs (AMD EPYC).", "r²SCAN DFPT permittivity and Born charges with their ground state (12 atoms, 24 k-points): 87 s on 16 vCPUs (AMD EPYC).", "r²SCAN DFPT permittivity and Born charges with their ground state (12 atoms, 72 k-points, further k-points of its own for the field's response): 1.7 min on 16 vCPUs (AMD EPYC).", "HSE06 DFPT permittivity and Born charges with their ground state (12 atoms, 80 k-points, further k-points of its own for the field's response): 5.8 min on 32 vCPUs (AMD EPYC).", "Together these used 14 vCPU-hours."]}}